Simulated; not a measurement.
{"formula": "YAg3Zn8", "space_group": "P3m1", "property": "orbital make-up of the electronic states", "method": {"name": "r²SCAN, with Löwdin's projections of the states", "program": "our DFT code", "known_error": "In our tests on 61 crystals, our DFT code and VASP agreed within 0.05 eV on a centre and 1 point on a share nine times in ten, but another choice of orbitals often changes a share by 10 to 60% of itself, and typically moves a centre by 0.1 eV, or by 0.3 for an early metal's d and 0.7 for a metal's p."}, "notes": ["Our DFT code projects the states on free atoms' orbitals, made orthogonal by Löwdin's method, and our own script averages over energy, so counts and shares are approximate.", "A shell's centre is the mean energy of the middle 80% of its filled states, over all its element's atoms, and its marks are the means around their 10% and 90% points. Its count includes its share of the bonds, so a formally empty shell has one too.", "In our tests against measurement (in arXiv:1505.05245 and arXiv:2007.11150), r²SCAN put the d states of Zn and Cd 1.6 to 3.2 eV too high.", "Energies are from the Fermi level, and states are counted down to −12 eV, or −17 for Y 4d and Zn 3d. A shell may have gaps between its marks, so its centre is a mean and needn't be a level. Weight in a distant band can pull a mark far out, and the centre too.", "Densities of states are of both spins, and are converged to about 5%, except beside narrow peaks and in dips. Those at the Fermi level are averaged over about 0.1 eV, so beside a steep edge they take in its tail.", "The d shell of Y is wide enough to take in part of the neighbours' states, so its weight in the filled states and at the Fermi level can be too high."], "caution": "Some of these results are doubtful; see the notes after them.", "structure": {"cell": {"a": 5.08, "c": 8.638}, "sites": [["Y", "1a", 0, 0, 0], ["Ag", "1a", 0, 0, 0.3697], ["Ag", "1b", "1/3", "2/3", 0.4991], ["Ag", "1b", "1/3", "2/3", 0.8543], ["Zn", "1c", "2/3", "1/3", 0.4443], ["Zn", "1c", "2/3", "1/3", 0.9371], ["Zn", "3d", 0.498, 0.502, 0.203], ["Zn", "3d", 0.8361, 0.1639, 0.6832]], "relaxed_in": "r²SCAN", "starting_structure": "a calculated one from the Alexandria database"}, "values": {"filled_shells": {"Y 4d": {"electrons_per_atom": 2.9, "centre_eV": -2.55, "lower_mark_eV": -6.9, "upper_mark_eV": -0.4}, "Ag 4d": {"electrons_per_atom": 9.9, "centre_eV": -5.15, "lower_mark_eV": -6.1, "upper_mark_eV": -4.2}, "Zn 3d": {"electrons_per_atom": 10.0, "centre_eV": -7.96, "lower_mark_eV": -8.6, "upper_mark_eV": -7.4}}, "states_at_the_fermi_level_per_eV_per_atom": 0.38, "mean_states_per_eV_per_atom_in_ranges_from_the_fermi_level": {"−1.5 to 0 eV": 0.29, "−0.3 to 0 eV": 0.28, "0 to 0.3 eV": 0.4, "0 to 1.5 eV": 0.32}, "shares_at_the_fermi_level_percent": {"Y 4d": 25, "Ag 4d": 4, "Zn 3d": 2, "the rest": 69}, "states_at_the_fermi_level_per_eV_per_atom_of_its_element": {"Y 4d": 1.14, "Ag 4d": 0.063, "Zn 3d": 0.01}}, "ground_state": {"method": "r²SCAN", "program": "our DFT code", "energy_above_hull_meV_per_atom": 82, "magnetic_order": "none"}, "notes_on_the_results": {"notes": ["Within 1.5 eV of the Fermi level the density of states, per eV and atom and averaged over about 0.1 eV, is highest (0.44) at +0.10 eV. It stays above half of that from −0.42 to +0.83 eV. Within 1.5 eV of the Fermi level it is lowest (0.17) at −0.60 eV.", "The rest of the states lies in shells that aren't named, such as most elements' outer s, or in no orbital, as between the atoms. At the Fermi level it is so large that the named shells are a poor description. Most metals' empty p shells aren't projected on, so their neighbours' counts and shares take in part of that weight."]}, "run_times": {"this_property": ["Our DFT code, r²SCAN single point with density of states (12 atoms, 256 k-points, 1,800-point k-mesh for the density of states): 65 s on 16 vCPUs (Intel Xeon)."]}}